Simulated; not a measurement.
{"formula": "BaV2O5(SeO3)", "space_group": "Pnma", "property": "relaxed structure and ground state", "method": {"name": "r²SCAN+D3", "program": "dft", "in_general": "The crystal is relaxed with density functional theory in a plane-wave PAW code, using r²SCAN+D3, with spin. That is r²SCAN, a meta-GGA functional, with the D3(BJ) correction for dispersion forces. DFT starts from a learned potential's guess (PET-MAD or PET-OMat) where that lies near the starting structure, and from the starting structure too where the guess goes far. A few collinear magnetic orders are tried wherever a moment survives, and the relaxation keeps the starting symmetry unless such an order lowers it. All this is at 0 K, for perfectly ordered crystals, without zero-point energy, spin–orbit coupling or a Hubbard U. D3 adds an attraction between pairs of atoms, whose strength goes by their elements and their numbers of neighbours. It is used with Becke–Johnson damping and without its three-body term. D4 has one, but its pair terms differ too, since they depend on charges and have other fitted numbers. In the binding between layers, chains or molecules, that difference outweighed the triples in about half of 38 crystals that we compared. For some elements the pairs' strength can change abruptly with the number of neighbours, which put steps of up to 75 meV per atom in the energies of their measured crystals as we scaled the cells. Such steps turned up with Cr, Mn, Fe, Co, Ni, Ge, Mo, Tc, Ru, Pd, In, Sn, W, Re, Tl and Pb, though seldom with some of them."}, "structure": {"cell": {"a": 13.901, "b": 5.357, "c": 8.941}, "sites": [["Ba", "4c", 0.0781, 0.25, 0.1937], ["V", "4c", 0.286, 0.25, 0.436], ["V", "4c", 0.3417, 0.25, 0.0265], ["Se", "4c", 0.1006, 0.25, 0.7749], ["O", "4c", 0.2765, 0.25, 0.1835], ["O", "4c", 0.303, 0.25, 0.6113], ["O", "4c", 0.4543, 0.25, 0.0768], ["O", "4c", 0.4823, 0.25, 0.7391], ["O", "8d", 0.1115, 0.0042, 0.9024], ["O", "8d", 0.1915, 0.0135, 0.4174]], "relaxed_in": "r²SCAN+D3", "starting_structure": "a measured one from the Crystallography Open Database", "before_relaxation": {"space_group": "Pnma", "cell": {"a": 13.929, "b": 5.379, "c": 8.985}, "sites": [["Ba", "4c", 0.0768, 0.25, 0.1924], ["V", "4c", 0.2851, 0.25, 0.4332], ["V", "4c", 0.3419, 0.25, 0.0232], ["Se", "4c", 0.1009, 0.25, 0.779], ["O", "4c", 0.2772, 0.25, 0.18], ["O", "4c", 0.3011, 0.25, 0.6082], ["O", "4c", 0.4542, 0.25, 0.073], ["O", "4c", 0.4826, 0.25, 0.74], ["O", "8d", 0.1099, 0.0047, 0.9034], ["O", "8d", 0.1913, 0.0127, 0.4135]]}}, "values": {"volume_Å3_per_atom": 13.87, "density_g_per_cm3": 4.45, "formation_energy_eV_per_atom": -2.335, "band_gap_eV": 2.13, "least_direct_gap_eV": 2.22, "magnetic_order": "none"}, "measured": ["Measured at an unlisted temperature: a = 13.929 Å, b = 5.379 Å and c = 8.985 Å (Yeon et al., Inorganic Chemistry, 2011; COD 4327889). The relaxed volume is 1.1% smaller. In the measured cell, the relaxed fractional coordinates put every atom within 0.04 Å of its measured place."], "notes_on_the_results": {"notes": ["Relaxed BaV₂O₅(SeO₃): space group Pnma, 48 atoms in the primitive cell, 13.87 Å³ per atom, 4.45 g/cm³", "Neighbours: Ba has 12 O at 2.68 to 3.23 Å. V1 has 6 O (1 at 1.59, 4 at 1.83 to 1.99 and 1 at 2.26 Å) [VO₆ octahedron, uneven bonds, angles 82 to 101°]. V2 has 4 O (1 at 1.63, 1 at 1.67 and 2 at 1.78 Å) [VO₄ tetrahedron, angles 105 to 114°]. Se has 3 O (1 at 1.65 and 2 at 1.75 Å) [SeO₃ trigonal pyramid]. O1 has 2 V at 1.67 and 2.26 Å (144° apart) and 1 Ba at 2.76 Å. O2 has 1 V at 1.59 Å and 2 Ba at 3.23 Å. O3 has 1 V at 1.63 Å and 1 Ba at 2.68 Å. O4 has 1 Se at 1.65 Å and 2 Ba at 2.84 Å. O5 has 1 Se at 1.75 Å, 1 V at 1.99 Å (Se–O–V 132°) and 2 Ba at 2.96 and 3.09 Å. O6 has 2 V at 1.78 and 1.83 Å (133° apart) and 1 Ba at 2.84 Å. The shortest V–V distance is 3.31 Å and Ba–V 3.61 Å.", "DFT ends in this structure both from the starting structure and from a learned potential's guess.", "Formation energy: −2.335 eV per atom, from bcc Ba (space group Im-3m), bcc V (space group Im-3m), trigonal Se (space group P3_121) and O₂ molecules.", "Magnetism: no moments survive from a start with parallel spins.", "Band gap (r²SCAN+D3): 2.13 eV, indirect, from the zone-boundary point k = (0, 0.5, 0.5) to Γ. The least direct gap is 2.22 eV, at Γ. Here k is in the reciprocal axes of the conventional cell."]}, "run_times": {"this_calculation": ["The learned potential PET-OMat, first guess at the structure, which DFT may not use (48 atoms): 17 s on 4 vCPUs (AMD EPYC).", "r²SCAN+D3 single point, 3 runs (48 atoms): from 13 s (60 k-points) to 45 s (16 k-points, spin-polarised) on 16 vCPUs, summing to 84 s.", "r²SCAN+D3 relaxation, 2 runs (48 atoms): 19 s (12 k-points, 9 steps) and 28 s (16 k-points, 12 steps) on 16 vCPUs (AMD EPYC).", "r²SCAN+D3 single point with band energies, 2 runs (48 atoms, 16 k-points): 10 s (bands at 10 k-points) and 33 s (bands at 47 k-points) on 16 vCPUs.", "s-dftd3, D3 dispersion energies at several volumes (48 atoms): 2 s on 4 vCPUs (AMD EPYC).", "Together these used 48 vCPU-minutes."]}}